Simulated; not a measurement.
{"formula": "Mn3P", "space_group": "I-4", "property": "electric field gradients and quadrupole couplings", "method": {"name": "r²SCAN", "program": "dft", "known_error": "In our tests on 74 crystals, none a known magnet or with a U, 83 quadrupole couplings lay typically 10% from the measured ones, but small ones can be far off, and in four salts with nearly degenerate d orbitals Fe's Mössbauer splittings were mostly 1.6 to 3 times too large."}, "notes": ["The gradients are for atoms at rest. Vzz is the tensor's principal value of largest size. A coupling is the size of eQVzz/h, for the isotope's tabulated quadrupole moment Q (Stone, IAEA, INDC(NDS)-0833, 2021). A site's number counts its element's sites in the structure's order.", "The gradients are those of the magnetic state, whose order, uneven filling of the orbitals or slight distortion can give a site a gradient or an asymmetry that the structure's symmetry forbids. Where it makes a site's atoms differ, the largest is given. An NQR line leaves out the hyperfine field of that order, which would split it.", "The remaining notes are on the crystal's structure and ground state.", "A real form can lie above another if it is made at high pressure or temperature. DFT can also misrank two forms, as r²SCAN puts rutile above anatase, and hcp Co above bcc.", "A non-collinear magnetic order, of which none was calculated, may be lower.", "r²SCAN can give a metal moments that are too large, or that the real one lacks, and can choose the wrong order.", "r²SCAN's large moments on Mn made several metals' volumes over 5% too large in our tests."], "caution": "Some of these results are doubtful; see the notes after them.", "values": {"sites": {"Mn1": {"Vzz_1e21_V_per_m2": 2.14, "asymmetry": 0.52, "Vzz_axis": "at 27° to its shortest bond (to P)", "isotope": "55Mn", "quadrupole_coupling_size_MHz": 17.1, "highest_NQR_line_MHz": 4.89}, "Mn2": {"Vzz_1e21_V_per_m2": -2.39, "asymmetry": 0.41, "Vzz_axis": "at 42° to its shortest bond (to P)", "isotope": "55Mn", "quadrupole_coupling_size_MHz": 19.1, "highest_NQR_line_MHz": 5.56}, "Mn3": {"Vzz_1e21_V_per_m2": -2.18, "asymmetry": 0.77, "Vzz_axis": "at 60° to its shortest bond (to P)", "isotope": "55Mn", "quadrupole_coupling_size_MHz": 17.4, "highest_NQR_line_MHz": 4.78}, "P": {"Vzz_1e21_V_per_m2": 1.43, "asymmetry": 0.82}}}, "structure": {"cell": {"a": 9.478, "c": 4.671}, "sites": [["Mn", "8g", 0.0327, 0.1439, 0.2382], ["Mn", "8g", 0.0794, 0.6054, 0.0075], ["Mn", "8g", 0.178, 0.7188, 0.4931], ["P", "8g", 0.0414, 0.2038, 0.7359]], "relaxed_in": "r²SCAN", "starting_structure": "a measured one from the Crystallography Open Database"}, "ground_state": {"method": "r²SCAN", "program": "dft", "energy_above_hull_meV_per_atom": 24, "magnetic_order": "antiferromagnetic"}, "notes_on_the_results": {"notes": ["By Löwdin's projections, Mn1's d orbitals hold 5.81 electrons, and dxy + dx²−y² − (dxz + dyz)/2 − dz² is +0.11, with z along the axis of Vzz; Mn2's d orbitals hold 5.76 electrons, and dxy + dx²−y² − (dxz + dyz)/2 − dz² is −0.05, with z along the axis of Vzz; Mn3's d orbitals hold 5.76 electrons, and dxy + dx²−y² − (dxz + dyz)/2 − dz² is −0.09, with z along the axis of Vzz. These counts move charge from anions to cations, so they compare only between sites with like neighbours, and to about 0.03 electron. A positive imbalance makes Vzz more positive, but uneven p orbitals, which aren't counted, often outweigh it.", "At P, a coarser mesh of k-points may change the gradient by up to a quarter, or by 0.04 × 10²¹ V/m² where it is small.", "Where the asymmetry is near 1, Vzz's sign and axis say little.", "The remaining notes are on the crystal's structure and ground state.", "Its volume ends 8% larger than in the measured structure from which it began, which is beyond the usual error.", "Another structure of this formula, one built by analogy with a form of V₃P, in space group P4_2/n, lies 21 meV per atom below the crystal."]}, "run_times": {"this_property": ["r²SCAN single point with electric field gradients, 2 runs (32 atoms, spin-polarised): 65 s (126 k-points) and 95 s (224 k-points) on 16 vCPUs (AMD EPYC).", "r²SCAN single point (32 atoms, 324 k-points, spin-polarised): 3.3 min on 16 vCPUs (AMD EPYC).", "Together these used 95 vCPU-minutes."]}}